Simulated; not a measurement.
{"property": "capture of carriers at a defect's level", "host": "crystalline InGaZnO₄, with Ga and Zn ordered in rows", "formula": "InGaZnO4", "space_group": "P2/m", "defect": "N on a site of O next to N on a site of O", "symbol": "N_O–N_O", "level": "(0/-1)", "lies_on": "site 3 of O's 4 kinds (2 Ga and 2 Zn at a mean 2.03 Å in the crystal) and site 3 of O's 4 kinds (2 Ga and 2 Zn at a mean 2.03 Å in the crystal)", "series": ["Capture at the levels of N_O–N_O in crystalline InGaZnO₄, with Ga and Zn ordered in rows", "Capture at the (0/-1) level of N_O in crystalline InGaZnO₄, with Ga and Zn ordered in rows, alone and with a neighbouring defect"], "method": "Every value is calculated by DFT, and not measured, in our plane-wave PAW DFT code. Each is under its method's name: the screened hybrid HSE06; DD-r²SCAN, which is r²SCAN with a share of 1/ε∞ = 0.247 of unscreened exact exchange; the middle-range hybrid HISS; or plain r²SCAN, whose gap is too narrow. The cell has 168 sites, on r²SCAN's lattice, with one mean-value k-point and smooth cutoffs centred on 510 eV (HSE06 and HISS) and 540 eV (DD-r²SCAN and r²SCAN). Each charge's start came from a search of many sites, shapes and spins in r²SCAN and HSE06, on an earlier build. HSE06 relaxed those starts. To find two states that a downhill path joins, one charge's structure is then given the other charge and relaxed. Each method relaxed both states at those spins, and followed each along the line through the minima, with closed shells kept unpolarised. Lower electronic states were searched for at both minima's structures, and not at the other points. The points take a looser SCF tolerance than the default, which moved a test's energy by under 0.2 meV. Where the carrier leaves its orbital on the defect, the difference of the two curves is extended as a straight line. Levels have Kumagai and Oba's correction (Phys. Rev. B 89, 195205), and count from that method's own band edges. The ions beyond the cell are added, as a second vibration that a point charge displaces, to the relaxation energies, Huang–Rhys factors, light, barriers and cross-sections. Cross-sections follow Alkauskas, Yan and Van de Walle (Phys. Rev. B 90, 075202), on each method's anharmonic curves. All take HSE06's electron–phonon coupling with the bands within 26 meV of the edge, uncorrected for the cell's charge, and a point charge's Sommerfeld factor at HSE06's harmonic mean mass. That analysis is by our own code. There is no spin–orbit coupling, dispersion term, vibrational entropy or narrowing of the gap by vibrations.", "lab_check": {"result": "This kind missed most of the marks that were set before it was compared with measurements. Only its levels passed. The figures are HSE06's, mostly for Si, Ge and GaN, and no gate oxide or silicon nitride was checked.", "levels": "Passed in HSE06 and DD-r²SCAN, and missed in the other two. 55 of 57 were found, and missed by 0.13 eV on average (10% of the gap), and by up to 0.67. DD-r²SCAN's missed by 0.13, HISS's by 0.18 and r²SCAN's by 0.28. Differences within a host missed by 0.14 eV, which is 90% of their mean size, though those over 0.2 eV had the right sign in 93% of pairs. The only three in oxides (Ga₂O₃ and ZnO) were all about 0.4 eV too shallow (34 to 71% of their depth). HSE06's gaps of GaN and AlN are 8% too narrow, and the other hybrids' 5 to 16% too wide. Oxides' gaps may be further off.", "relaxation_energies": "Missed. 20 were too large by 0.17 eV on average (53% of the measured mean), as an offset and not a factor, and the other hybrids' were larger still. In GaN about 0.07 eV of that comes from how the measured ones are defined. Changes within a host were good to 28%, and those over 0.1 eV had the right sign in 96% of pairs. Ten phonon energies were 37% too low, largely as they leave out the ions beyond the cell.", "light": "Missed. All 16 energies were too low, by 0.45 eV on average (17%; DD-r²SCAN's missed by 12% and HISS's by 11%) and by up to 1.3 in ZnO, though changes over 0.2 eV within a host all had the right sign. Ten widths in GaN were within 11% on average, but their order was unreliable.", "cross_sections": "Missed badly. 30 of 44 got a value. The 16 that release under three times their relaxation energy were off by a median factor of 10, and by up to 10⁵. The other 14 were off by a median factor of about 6,000, and by up to 10¹⁰ or more, nearly all too low, as were all 7 at attractive centres.", "barriers": "Missed. The cross-sections' own had a value for only 11, which missed by 0.02 eV on average, or as much as their size. Of the 16 classical barriers on the curves, 8 were under 0.1 eV, and the rest were 0.12 to 2.3 eV. So a high barrier or a small cross-section here doesn't show that the real capture is slow."}, "known_error": "A random sample, of 69 levels of 25 defects, was repeated in HSE06 in a cell about twice as large, at one k-point. In gaps over 2 eV the levels moved by 0.3% of the gap on average, the relaxation energies by 1.5% of their mean and the barriers by 5% of theirs. In narrower gaps those were 1.3%, 7% and 27%, the last mostly in a few cases. Cross-sections typically moved under twofold, but at worst by over 10⁵ (in Ge). By the later, fuller set of those repeats, about one in nine distances between the minima, and one in seven Huang–Rhys factors, moved by 10% or more. Searching 26 crossings in all coordinates changed their barriers by about 20% of their mean, and lowered 5 by over 0.1 eV. In a small cell, VASP's HSE06 repeated 172 sums of the two relaxation energies to 0.3% of their mean in the wider gaps, and to 0.5% in the narrower. In one more it ended in another electronic state, and was 55% higher. A barrier that rests on an extended curve is rough. Searching 61 defects again, with three times the random moves, found a lower state at 7 of their 183 stable charges (4%).", "definitions": "Q is the mass-weighted distance along the straight line from the higher charge's minimum (x = 0) to the lower's (x = 1). A charge's relaxation energy is its energy at the other's structure above its own minimum. Its phonon energy is from the cell's curvature along Q about that minimum, and its Huang–Rhys factor counts the phonons in its relaxation. A barrier on the curves is the least classical energy at which the two states meet, with the carrier at its band's edge. Tunnelling or a crossing off the line can make a real activation energy far lower, and a repulsive centre's field adds to it. Marcus's is (released − λ)²/4λ, for the mean relaxation energy λ, where the two are within twofold. A capture is inverted if it releases more than the final charge's relaxation energy. Light's energies are vertical ones, between the level and that band's edge. They're given where they lie in the gap and both charges keep the carrier on the defect, and don't show that it glows. A width is at half height, for a Gaussian. It takes one vibration along the line for all those in the cell, and so is narrower than they would give wherever soft and stiff ones both take part. A cross-section is for direct capture by many phonons alone, into one final structure, and is the coefficient over √(3kT/m), with the density-of-states mass. It leaves out capture through excited or hydrogen-like states, other vibrations, Auger capture and light, so a real one can be far larger. The carrier is taken to be in its band, though many oxides trap holes by themselves. A host's atom between the sites, with an empty site beside it, has sometimes just swung aside by about 1 Å, with its bonds whole. A small v is a vacancy.", "notes_with_values_in_HSE06_unless_they_name_another_method": ["Some of these results are doubtful; see the notes after them."], "band_gap_eV": {"HSE06": 3.02, "DD-r²SCAN": 4.08, "HISS": 4.04, "r²SCAN": 1.79}, "level_above_valence_band_eV": {"HSE06": 2.11, "DD-r²SCAN": 2.83, "HISS": 2.77, "r²SCAN": 1.26}, "distance_between_the_minima_u½Å": {"HSE06": 3.53, "DD-r²SCAN": 3.76, "HISS": 3.83, "r²SCAN": 3.12}, "longest_move_of_an_atom_Å": {"HSE06": 0.23, "DD-r²SCAN": 0.26, "HISS": 0.25, "r²SCAN": 0.2}, "part_of_each_relaxation_energy_from_ions_beyond_the_cell_eV": 0.26, "states": [{"charge": 0, "net_spin_μB": 2, "structure_in_HSE06": "One N lies on a 4-fold site of O, with 2 Ga at 1.91 to 1.92 Å and 1 Zn at 1.98 Å. One N lies on a 4-fold site of O, with 2 Ga at 1.91 to 1.92 Å and 1 Zn at 1.98 Å. Those two atoms are 3.33 Å apart.", "relaxation_energy_eV": {"HSE06": 1.03, "DD-r²SCAN": 1.18, "HISS": 1.26, "r²SCAN": 0.77}, "phonon_energy_meV": {"HSE06": 24, "DD-r²SCAN": 24, "HISS": 25, "r²SCAN": 22}, "Huang_Rhys_factor": {"HSE06": 36.0, "DD-r²SCAN": 41.0, "HISS": 44.0, "r²SCAN": 26.0}}, {"charge": -1, "net_spin_μB": 1, "structure_in_HSE06": "One N lies on a 4-fold site of O, with 2 Ga at 1.86 to 1.87 Å and 2 Zn at 1.94 to 2.07 Å. One N lies on a 4-fold site of O, with 2 Ga at 1.91 to 1.94 Å and 1 Zn at 1.98 Å. Those two atoms are 3.32 Å apart.", "relaxation_energy_eV": {"HSE06": 1.12, "DD-r²SCAN": 1.26, "HISS": 1.33, "r²SCAN": 0.81}, "phonon_energy_meV": {"HSE06": 28, "DD-r²SCAN": 28, "HISS": 28, "r²SCAN": 27}, "Huang_Rhys_factor": {"HSE06": 34.0, "DD-r²SCAN": 39.0, "HISS": 41.0, "r²SCAN": 24.0}}], "electron_capture": {"reaction": "N_O–N_O(0) + e⁻ → N_O–N_O(-1)", "centre": "neutral", "energy_released_eV": {"HSE06": 0.9, "DD-r²SCAN": 1.25, "HISS": 1.27, "r²SCAN": 0.53}, "barrier_rests_on_an_extended_curve_in": "HSE06", "barrier_on_the_curves_eV": {"HSE06": 0.01, "DD-r²SCAN": 0.0, "HISS": 0.0, "r²SCAN": 0.03}, "Marcus's_barrier_eV": {"HSE06": 0.01, "DD-r²SCAN": 0.0, "HISS": 0.0, "r²SCAN": 0.02}, "absorbed_light_that_frees_the_carrier_eV": {"HSE06": 1.93, "DD-r²SCAN": 2.43, "HISS": 2.53, "r²SCAN": 1.3}, "direct_multiphonon_cross_section_at_300_K_cm²": {"HSE06": 2.6e-15, "DD-r²SCAN": 5.6e-15, "HISS": 5.4e-15, "r²SCAN": 1.4e-15}, "its_range_among_the_hybrids_in_decades": 0.3, "in_HSE06": {"coupling_eV_per_u½Å": 0.018, "coupling_taken_at": "N_O–N_O(-1)", "Sommerfeld_factor_at_300_K": 1.0, "coefficient_at_300_K_cm³_per_s": 6.1e-08, "cross_section_cm²": {"150 K": 3.8e-15, "450 K": 2e-15}, "its_activation_energy_near_300_K_eV": -0.02}}, "hole_capture": {"reaction": "N_O–N_O(-1) + h⁺ → N_O–N_O(0)", "centre": "attractive", "energy_released_eV": {"HSE06": 2.11, "DD-r²SCAN": 2.83, "HISS": 2.77, "r²SCAN": 1.26}, "barrier_rests_on_an_extended_curve_in": "r²SCAN", "Marcus's_barrier_eV": {"HSE06": 0.25, "DD-r²SCAN": 0.54, "HISS": 0.42, "r²SCAN": 0.07}, "emitted_light_eV": {"HSE06": 1.09, "DD-r²SCAN": 1.65, "HISS": 1.51, "r²SCAN": 0.49}, "its_width_at_0_K_eV": {"HSE06": 0.42, "DD-r²SCAN": 0.44, "HISS": 0.46, "r²SCAN": 0.38}, "doubts_on_the_cross_section": "An attractive centre often captures much faster through its hydrogen-like states.", "direct_multiphonon_cross_section_at_300_K_cm²": {"HSE06": 1.3e-18, "DD-r²SCAN": 6.8e-23, "HISS": 4e-21, "r²SCAN": 1.7e-15}, "its_range_among_the_hybrids_in_decades": 4.3, "in_HSE06": {"coupling_eV_per_u½Å": 0.032, "coupling_taken_at": "N_O–N_O(-1)", "Sommerfeld_factor_at_300_K": 18.0, "coefficient_at_300_K_cm³_per_s": 1e-11, "cross_section_cm²": {"150 K": 3.9e-19, "450 K": 5e-18}, "its_activation_energy_near_300_K_eV": 0.07}}, "agreement_between_methods": {"the_level_lies": {"in the gap's upper half": "HSE06, DD-r²SCAN, HISS and r²SCAN"}, "the_lower_barrier_on_the_curves_is": {"the electron's": "HSE06, DD-r²SCAN, HISS and r²SCAN"}, "the_electron's_capture_is": {"not inverted": "HSE06, DD-r²SCAN, HISS and r²SCAN"}, "the_hole's_capture_is": {"inverted": "HSE06, DD-r²SCAN, HISS and r²SCAN"}, "range_of_λ_among_the_hybrids_as_percent_of_its_mean": 19}, "atoms_in_HSE06": {"orbital_that_takes_the_carrier": "By Löwdin's projections at x = 0.5 and one k-point, which can make like atoms differ, it has 66% on N1 (mostly p), and 2% on the half of the atoms that is furthest from the defect.", "bonds_and_near_distances_that_change_most_Å_from_0_to_-1": ["Zn4–N1 2.506 → 2.074", "Ga1–O2 2.220 → 2.445", "Zn4–O5 1.955 → 2.088", "Ga3–O3 2.231 → 2.340", "Zn4–O4 1.987 → 2.060", "O2–Zn5 1.982 → 1.924"], "columns": "atom | place at x = 0, in Å from the defect's middle | move to x = 1, in Å | moments at x = 0 and 1, in μB | Bader charges likewise", "nearest_atoms": ["Ga1 | -2.47 2.41 -0.16 | 0.07 -0.04 -0.02 | 0.02 0.00 | 1.93 1.89", "Ga2 | 0.86 -3.34 -0.15 | -0.01 0.02 0.01 | 0.02 0.02 | 1.93 1.93", "Ga3 | -0.81 -0.47 -0.17 | 0.00 0.09 0.02 | 0.04 0.02 | 1.87 1.84", "Zn1 | 0.89 2.40 -0.19 | -0.06 -0.03 0.00 | 0.02 0.00 | 1.32 1.29", "Zn2 | 2.52 -0.43 -0.19 | -0.01 0.01 0.01 | 0.02 0.02 | 1.32 1.31", "Zn3 | 0.90 -1.37 2.50 | 0.02 -0.02 0.01 | 0.04 0.04 | 1.34 1.34", "Zn4 | -0.74 1.47 2.50 | -0.02 -0.01 -0.22 | 0.04 0.00 | 1.34 1.33", "O1 | 0.83 -3.29 2.05 | 0.01 -0.03 -0.01 | 0.04 0.03 | -1.33 -1.33", "O2 | -2.43 2.36 2.06 | -0.09 0.05 0.20 | 0.03 0.00 | -1.33 -1.35", "O3 | -0.79 -0.45 2.06 | 0.01 -0.11 0.12 | 0.06 0.04 | -1.32 -1.34", "O4 | 0.96 2.45 2.20 | 0.06 0.04 0.09 | 0.01 0.00 | -1.34 -1.35", "Zn5 | -2.40 4.31 2.43 | -0.01 0.02 0.00 | 0.00 0.00 | 1.36 1.36", "O5 | -0.72 1.48 4.46 | 0.01 -0.01 -0.09 | 0.00 0.00 | -1.31 -1.30"]}, "curves_in_HSE06": {"columns": "x | Q in u½Å | the cell's energy in eV above its own minimum, of N_O–N_O(0) | of N_O–N_O(-1). Brackets mark a point that the curve leaves out, as one charge's electrons are changing their state there or before it, and a dash one that wasn't obtained.", "points": ["-1.62 | -5.73 | 2.615 | –", "-1.22 | -4.30 | 1.415 | –", "-0.82 | -2.89 | 0.616 | –", "-0.42 | -1.47 | 0.152 | (1.129)", "0.00 | 0.00 | 0.000 | (0.856)", "0.25 | 0.88 | 0.051 | 0.528", "0.50 | 1.77 | 0.200 | 0.251", "0.75 | 2.65 | 0.440 | 0.068", "1.00 | 3.53 | 0.767 | 0.000", "1.37 | 4.84 | 1.429 | 0.182", "1.65 | 5.83 | 2.155 | 0.650", "1.91 | 6.75 | 3.122 | 1.460", "2.14 | 7.58 | (4.428) | 2.674"]}, "host_crystal": {"primitive_cell_Å": ["6.6346 0.0248 0.0275", "-1.6479 2.8543 0.0000", "1.6985 0.9806 8.6074"], "supercell_matrix": [[-2, -3, 1], [0, 3, -1], [-1, -3, -1]], "nearest_image_Å": 13.2, "means_over_directions_in_r²SCAN": {"optical_permittivity": 4.05, "static_permittivity": 11.9, "mean_longitudinal_optical_phonon_meV": 70}, "masses_of_one_band_and_valley_in_HSE06": {"electron": {"density_of_states": 0.25, "harmonic_mean": 0.25}, "hole": {"density_of_states": 2.1, "harmonic_mean": 1.7}}}, "notes_on_the_results": {"notes_with_values_in_HSE06_unless_they_name_another_method": ["N_O–N_O(0) is never the lowest charge (a negative U), by at least 0.06 eV: +1 and -1 are equal at 2.17 eV from the valence band's edge, though their lowest states and its own aren't all on one kind of site.", "In HSE06 the carrier changes its orbital on the defect between the minima. The curves keep to one orbital, so barriers beyond that change are less sure."]}, "run_times": ["HSE06 relaxation and search for lower electronic states in our DFT code, 3 runs (168 atoms): 27 to 43 s each on one H100.", "HSE06 in our DFT code: both charges' relaxations, the points of both curves, and the searches for lower electronic states (168 atoms): 252 s on one H100.", "HSE06 relaxation of the perfect supercell, and band edges in the primitive cell, in our DFT code (168 atoms): 20 s on one H200.", "HSE06 electron–phonon couplings with the band edges in our DFT code (168 atoms): 203 s on one H100.", "DD-r²SCAN in our DFT code: both charges' relaxations, the points of both curves, and the searches for lower electronic states (168 atoms): 380 s on one H100.", "DD-r²SCAN relaxation of the perfect supercell, and band edges in the primitive cell, in our DFT code (168 atoms): 27 s on one H200.", "HISS in our DFT code: both charges' relaxations, the points of both curves, and the searches for lower electronic states (168 atoms): 344 s on one H100.", "HISS relaxation of the perfect supercell, and band edges in the primitive cell, in our DFT code (168 atoms): 41 s on one H200.", "r²SCAN in our DFT code: both charges' relaxations, the points of both curves, and the searches for lower electronic states (168 atoms): 1,461 s on 32 vCPUs (AMD EPYC 9755).", "r²SCAN relaxation of the perfect supercell, and band edges in the primitive cell, in our DFT code (168 atoms): 18 s on 32 vCPUs (AMD EPYC)."]}